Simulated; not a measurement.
{"formula": "MnSc2S4", "space_group": "Fd-3m", "property": "dielectric response", "method": {"name": "r²SCAN finite displacements for the vibrations and the Born charges, by forces and Berry phases, and PBEsol+U (U = 3.9 eV on Mn) perturbation theory for the electronic permittivity, at 0 K, in its magnetic order and averaged over that order's domains", "program": "dft", "known_error": "In our tests on magnetic insulators, nearly all with a U, PBEsol's electronic permittivity on its own structures was typically 17% above the measured one (17 crystals, whose mean errors ran from 5 to 40%), and in CrN, where it stood in as it does here, both permittivities were about 35% above those of one measured film."}, "notes": ["The indices and the reflectance, at normal incidence, hold well below the gap and above the vibrations, and the polarisability is by Clausius and Mossotti's relation.", "Tensors have x along a and y in the plane of a and b, and a Born tensor is that of the atom at its site's listed position, with a row for each direction of the field.", "The listed frequencies are harmonic, at Γ and transverse, with each degenerate set given once. Stability away from Γ wasn't calculated.", "The remaining notes are on the crystal's structure and ground state.", "r²SCAN can choose the wrong magnetic order, or give one to a crystal that really has none."], "caution": "Some of these results are doubtful; see the notes after them.", "structure": {"origin_choice": 2, "cell": {"a": 10.605}, "sites": [["Mn", "8a", 0.125, 0.125, 0.125], ["Sc", "16d", 0.5, 0.5, 0.5], ["S", "32e", 0.2566, 0.2566, 0.2566]], "relaxed_in": "r²SCAN", "starting_structure": "a measured one from the Crystallography Open Database"}, "values": {"static_permittivity": 15.3, "electronic_permittivity": 7.26, "ionic_permittivity": 8.08, "refractive_index": 2.69, "principal_refractive_indices": [2.694, 2.694, 2.694], "birefringence": 0.0, "reflectance_below_the_gap": 0.21, "electronic_polarisability_Å3_per_formula_unit": 24.1, "static_permittivity_tensor": [[15.3, 0, 0], [0, 15.3, 0], [0, 0, 15.3]], "electronic_permittivity_tensor": [[7.26, 0, 0], [0, 7.26, 0], [0, 0, 7.26]], "born_charges_e": [{"site": "Mn", "mean": 2.37}, {"site": "Sc", "mean": 3.72, "tensor": [[3.72, 0.58, 0.58], [0.58, 3.72, 0.58], [0.58, 0.58, 3.72]]}, {"site": "S", "mean": -2.45, "tensor": [[-2.45, -0.12, -0.12], [-0.12, -2.45, -0.12], [-0.12, -0.12, -2.45]]}], "infrared_active_frequencies_cm-1": [118, 232, 258, 338], "permittivity_that_each_adds": [0.23, 6.41, 0.33, 1.11], "other_optical_frequencies_cm-1": [96, 140, 150, 203, 211, 240, 265, 266, 285, 316, 353, 363], "highest_polar_longitudinal_frequency_cm-1": 389}, "ground_state": {"method": "r²SCAN", "program": "dft", "energy_above_hull_meV_per_atom": 0, "magnetic_order": "antiferromagnetic"}, "notes_on_the_results": {"notes": ["Perturbation theory here doesn't take r²SCAN with spin, so the electronic permittivity is PBEsol+U's, on the same structure. HSE06 gave no electronic permittivity. The response to a field didn't converge with the k-points of our usual mesh, and no finer one was run. So PBEsol stood in for HSE06, with a U of 3.9 eV on Mn. In our tests PBEsol+U's value was 8 to 34% above HSE06's in seven magnets, and 81% in one with a narrow gap, so it doesn't compare well with another crystal's in HSE06.", "Of the 8.08 that the ions add to the mean permittivity, 6.41 comes from the vibration at 232 cm⁻¹ (kinetic energy 56% Sc and 43% S) and 1.11 from that at 338 cm⁻¹ (51% Sc and 48% S). The lowest vibration that adds 0.1 or more is at 118 cm⁻¹ (43% Mn, 31% S and 25% Sc), and adds 0.23. The polar vibrations' mean frequency, weighted by what each adds and taken over inverse squares, is 232 cm⁻¹.", "The lowest optical vibration's kinetic energy is 60% Sc and 40% S, and the highest one's 51% S and 49% Sc.", "The structure's symmetry forbids piezoelectricity.", "For comparison, the crystal was relaxed again and calculated wholly in PBEsol, with a U of 3.9 eV on Mn. Its volume there is 1.4% smaller. That gives a mean electronic permittivity of 7.27 and a static one of 16.1, with the lowest vibration at 86 cm⁻¹. That relaxation, and any run in PBEsol with phonons or Berry phases, count in this record's times, but not in its values.", "The remaining notes are on the crystal's structure and ground state.", "Without a U, the gap in r²SCAN of a compound with moments on an open d shell can be several times too narrow."]}, "run_times": {"this_property": ["r²SCAN finite-difference Γ-point phonons with their ground state (28 atoms, 36 k-points, spin-polarised): 16 min on 16 vCPUs (AMD EPYC).", "r²SCAN single point with Berry-phase polarisation, 16 runs (28 atoms, 48 k-points, spin-polarised): 92 s to 4.0 min each on 16 vCPUs (AMD EPYC), summing to 46 min.", "HSE06 single point (28 atoms, 8 k-points, spin-polarised): 50 s on 16 vCPUs (AMD EPYC).", "HSE06 DFPT permittivity and Born charges with their ground state (28 atoms, 8 k-points, spin-polarised): 28 min on 32 vCPUs (AMD EPYC).", "PBEsol+U single point, 2 runs (28 atoms, spin-polarised): 16 s (3×3×3 k-mesh) and 86 s (64 k-points) on 4 vCPUs.", "PBEsol+U single point (28 atoms, 64 k-points, spin-polarised): 18 s on 16 vCPUs (AMD EPYC).", "PBEsol+U single point with band energies, 2 runs (28 atoms, 64 k-points, spin-polarised): 17 s (bands at 4 k-points) and 31 s (bands at 42 k-points) on 16 vCPUs (AMD EPYC).", "PBEsol+U single point with band energies, 2 runs (28 atoms, 64 k-points, spin-polarised): 87 s (bands at 4 k-points) and 1.8 min (bands at 42 k-points) on 4 vCPUs (Intel Xeon).", "PBEsol+U DFPT permittivity and Born charges with their ground state (28 atoms, 8 k-points, spin-polarised): 94 s on 16 vCPUs (AMD EPYC).", "PBEsol+U DFPT permittivity and Born charges with their ground state (28 atoms, 36 k-points, 384-point k-mesh for the field's response in a reduced basis, spin-polarised): 6.4 min on 32 vCPUs (AMD EPYC).", "PBEsol+U relaxation (28 atoms, 3×3×3 k-mesh, spin-polarised, 5 steps): 4 s on one H100 GPU.", "PBEsol+U DFPT Γ-point phonons, permittivity and Born charges with their ground state (28 atoms, 36 k-points, 384-point k-mesh for the field's response in a reduced basis, spin-polarised): 19 min on 32 vCPUs (AMD EPYC).", "Together these used 46 vCPU-hours and 4 s of an H100."]}}